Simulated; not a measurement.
{"formula": "C16H8F4N2S2", "space_group": "P2_1/c", "property": "point defect", "of": {"defect": "C vacancy", "site": ["C", "4e", 0.0177, 0.0283, 0.3448]}, "method": {"name": "DD-RSH-CAM supercell at one k-point, with the atoms held where r²SCAN+rVV10 left them after a search in PBEsol, and corrected for its size", "program": "VASP 6.6.1, with our DFT code for the band gap and the permittivities, and pydefect 0.10.1 for the correction"}, "notes": ["Only the nearest neighbours are listed, so longer bonds may be left out.", "In our tests on seven alkali halides, DD-RSH-CAM's gap was within 0.45 eV of the measured one in five, and 0.8 and 1.3 eV too wide in the two fluorides. So this gap may be too wide, and levels may lie nearer one edge or both than is given.", "The remaining notes are on the crystal's structure and ground state.", "In a crystal of molecules, the gap in r²SCAN+rVV10 was typically 35 to 45% narrower than by G₀W₀ in our tests."], "caution": "Some of these results are doubtful; see the notes after them.", "structure": {"cell": {"a": 5.6, "b": 7.469, "c": 16.938, "beta": 92.32}, "sites": [["C", "4e", 0.0177, 0.0283, 0.3448], ["C", "4e", 0.0308, 0.0474, 0.7287], ["C", "4e", 0.1619, 0.6306, 0.1224], ["C", "4e", 0.2504, 0.0145, 0.7674], ["C", "4e", 0.3259, 0.6333, 0.5126], ["C", "4e", 0.3352, 0.0234, 0.057], ["C", "4e", 0.4118, 0.5953, 0.2305], ["C", "4e", 0.495, 0.6538, 0.4552], ["H", "4e", 0.1026, 0.6293, 0.7442], ["H", "4e", 0.1883, 0.01, 0.3761], ["H", "4e", 0.2959, 0.0734, 0.8245], ["H", "4e", 0.4173, 0.1289, 0.2407], ["N", "4e", 0.3707, 0.6665, 0.1586], ["S", "4e", 0.1014, 0.7069, 0.0242], ["F", "4e", 0.1747, 0.0522, 0.1117], ["F", "4e", 0.5, 0.6978, 0.9114]], "relaxed_in": "r²SCAN+rVV10", "starting_structure": "a measured one from the Crystallography Open Database"}, "values": {"host_band_gap_eV": 5.31, "stable_charges": [0], "transition_levels": []}, "ground_state": {"method": "r²SCAN+rVV10", "program": "our DFT code", "energy_above_hull_meV_per_atom": 362, "magnetic_order": "none"}, "notes_on_the_results": {"notes": ["Charges from +2 to −2 were calculated, in a supercell of 128 atoms whose images lie 9.3 Å apart. There, at one mean-value k-point, away from Γ, VASP relaxed twelve defect structures with PBEsol, and then, with r²SCAN+rVV10, the best at each charge that the defect held. A relaxation stops, often at its first step in the second functional, once it is predicted to gain under 4 meV more in the first or 8 meV in the second, and that gain is counted. One that runs out of steps may have up to 50 meV left. The size correction (after Kumagai and Oba) uses a static permittivity of 3.2 to 3.7 by axis. Of two sites it is on the one that is lowest at a charge of 0, by 0.14 eV in PBEsol. Its other charges were started only there, and on another site its levels may differ. Of the eight sites that C has, only three were calculated.", "VASP then ran DD-RSH-CAM on three of the defect's structures and on the perfect cell, with the atoms held. Those are the states that were stable in r²SCAN or might become so, and the hybrid hasn't tested any other charge. The valence-band top is the perfect cell's highest level, moved by r²SCAN's step from its k-point to the true top, and the gap of 5.3 eV is DD-RSH-CAM's by our DFT code. DD-RSH-CAM's share of exact exchange falls from 100% at short range to 33% at long range, which is the inverse of the crystal's electronic permittivity, and is half way between at 0.4 Å.", "The defect is neutral at every Fermi level, with no level found in the gap. No positive state was found to be stable in the gap. No negative state was found to be stable in the gap.", "Counting from the valence-band top, the study from r²SCAN+rVV10's energies, in HSE06's gap of 3.8 eV, has no level in the gap.", "At a charge of 0, one H atom nearby moves 1.8 Å, into the empty site, and then has 1 C at 1.09 Å, while one other H atom moves 1.7 Å, and 3 atoms have between them formed 1 C–H bond of 1.10 Å and 1 C–C bond of 1.50 Å.", "It didn't settle on every site, so a lower one may have been missed.", "The remaining notes are on the crystal's structure and ground state.", "Its volume ends 7% smaller than in the measured structure from which it began. The calculation leaves out thermal and zero-point expansion."], "on_the_method": {"known_error": "This sort of defect wasn't checked systematically, but donors' levels deeper than 0.1 eV were 0.4 eV from measured ones on average, and anion vacancies' 0.2 eV."}}, "run_times": {"this_property": ["Our DFT code, r²SCAN DFPT permittivity and Born charges with their ground state (64 atoms, 12 k-points, further k-points of its own for the field's response): 56 s on 16 vCPUs (Intel Xeon).", "Our DFT code, RPA@r²SCAN dielectric matrix at one q-point with its ground state (64 atoms, 2 k-points, 2,953 empty bands, 100 eV screening cutoff): 9.4 min on 16 vCPUs (Intel Xeon).", "Our DFT code, DD-RSH-CAM single point (64 atoms, 8 k-points): 1.9 min on 32 vCPUs (Intel Xeon).", "Our DFT code, DD-RSH-CAM's screened stand-in single point with band energies (64 atoms, 8 k-points, bands at 2 k-points): 2.7 min on 32 vCPUs (Intel Xeon).", "Our DFT code, r²SCAN single point, 2 runs (64 atoms): 9 s (12 k-points) and 23 s (70 k-points) on 16 vCPUs (Intel Xeon).", "Our DFT code, r²SCAN single point with band energies, 4 runs (64 atoms): from 18 s (30 k-points, bands at 4 k-points) to 41 s (12 k-points, bands at 57 k-points) on 16 vCPUs (Intel Xeon), summing to 1.8 min.", "Our DFT code, HSE06 single point with band energies (64 atoms, 8 k-points, bands at 2 k-points): 2.0 min on 32 vCPUs (Intel Xeon).", "Our DFT code, r²SCAN DFPT Γ-point phonons, permittivity and Born charges with their ground state (64 atoms, 12 k-points, further k-points of its own for the field's response): 4.2 min on 16 vCPUs (Intel Xeon).", "pydefect, finite-size charge corrections, 12 runs: 2 to 5 s each on 4 vCPUs, summing to 38 s.", "Its runs, timed or not, include those on the perfect crystal, and the semilocal search for the defect's structures."]}}